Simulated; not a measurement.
{"formula": "C10H14Cd2Cl4CuN4O8", "space_group": "P-1", "property": "band gap", "method": {"name": "HSE06, without phonons or spin–orbit coupling", "program": "dft", "known_error": "In our tests on nine magnetic oxides of copper, HSE06's gap was always wider than the measured one, by 1.4 eV on average."}, "notes": ["The least direct gap is taken within one spin.", "Excitations within a partly filled d shell can absorb light far below this gap.", "Coordinates of k are in the reciprocal axes of the conventional cell.", "The remaining notes are on the crystal's structure and ground state.", "r²SCAN binds monovalent Cu in oxides too weakly against divalent Cu and the metal, by about 0.1 eV for each Cu atom in our test against measurement. So it makes Cu₂O unstable against CuO and Cu, though the real one is stable.", "r²SCAN+rVV10 can choose the wrong magnetic order, or give one to a crystal that really has none."], "caution": "The crystal's structure or ground state is in some doubt; see the notes after the results.", "structure": {"cell": {"a": 6.649, "b": 7.975, "c": 10.29, "alpha": 75.96, "beta": 74.68, "gamma": 86.93}, "sites": [["Cu", "1a", 0, 0, 0], ["Cd", "2i", 0.2884, 0.4933, 0.4123], ["C", "2i", 0.0021, 0.7403, 0.8653], ["C", "2i", 0.0467, 0.3581, 0.2165], ["C", "2i", 0.1613, 0.6894, 0.9468], ["C", "2i", 0.2539, 0.0673, 0.1816], ["C", "2i", 0.3035, 0.1675, 0.262], ["O", "2i", 0.1696, 0.7859, 0.0283], ["O", "2i", 0.2666, 0.5586, 0.9369], ["O", "2i", 0.2918, 0.093, 0.8072], ["O", "2i", 0.4539, 0.6491, 0.1811], ["N", "2i", 0.1023, 0.1153, 0.1182], ["N", "2i", 0.2001, 0.3122, 0.2787], ["H", "2i", 0.0365, 0.5242, 0.7699], ["H", "2i", 0.2316, 0.1464, 0.7308], ["H", "2i", 0.3358, 0.9498, 0.1678], ["H", "2i", 0.3777, 0.1855, 0.8126], ["H", "2i", 0.351, 0.6872, 0.1268], ["H", "2i", 0.4282, 0.1305, 0.3128], ["H", "2i", 0.4514, 0.4294, 0.8656], ["Cl", "2i", 0.017, 0.2969, 0.6191], ["Cl", "2i", 0.4034, 0.6982, 0.5436]], "relaxed_in": "r²SCAN+rVV10", "starting_structure": "a measured one from the Crystallography Open Database"}, "values": {"band_gap_eV": 3.85, "gap_type": "indirect", "valence_top_at": "Γ", "conduction_bottom_at": "zone-boundary point k = (0.5, 0, 0.5)", "least_direct_gap_eV": 3.9, "least_direct_gap_at": "zone-boundary point k = (0.5, 0, 0)", "sizes_of_the_largest_moments_within_atomic_spheres_μB": {"Cu": 0.76}}, "ground_state": {"method": "r²SCAN+rVV10", "program": "dft", "energy_above_hull_meV_per_atom": 169, "band_gap_eV": 1.57, "magnetic_order": "ferromagnetic", "kind_of_order_is_decided_in_this_method": false}, "notes_on_the_results": {"notes": ["Both edges belong to the majority spin.", "The remaining notes are on the crystal's structure and ground state.", "The magnetic order is undecided, since the lowest states are too close to rank with confidence."]}, "run_times": {"this_property": ["HSE06 single point with band energies (43 atoms, 18 k-points, bands at 6 k-points, spin-polarised): 57 s on 32 vCPUs (AMD EPYC)."]}}